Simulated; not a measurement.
{"property": "capture of carriers at a defect's level", "host": "wurtzite AlN", "formula": "AlN", "space_group": "P6_3mc", "defect": "an interstitial H next to an interstitial N", "symbol": "H_i–N_i", "level": "(-1/-2)", "method": "Every value is calculated by DFT, and not measured, in our plane-wave PAW DFT code. Each is under its method's name: the screened hybrid HSE06; DD-r²SCAN, which is r²SCAN with a share of 1/ε∞ = 0.236 of unscreened exact exchange; the middle-range hybrid HISS; or plain r²SCAN, whose gap is too narrow. The cell has 160 sites, on r²SCAN's lattice, with one mean-value k-point and smooth cutoffs centred on 480 eV (HSE06 and HISS) and 510 eV (DD-r²SCAN and r²SCAN). Each charge's start came from a search of many sites, shapes and spins in r²SCAN and HSE06, on an earlier build. HSE06 relaxed those starts. To find two states that a downhill path joins, one charge's structure is then given the other charge and relaxed. Each method relaxed both states at those spins, and followed each along the line through the minima, with closed shells kept unpolarised. Lower electronic states were searched for at both minima's structures, and not at the other points. The points take a looser SCF tolerance than the default, which moved a test's energy by under 0.2 meV. Where the carrier leaves its orbital on the defect, the difference of the two curves is extended as a straight line. Levels have Kumagai and Oba's correction (Phys. Rev. B 89, 195205), and count from that method's own band edges. The ions beyond the cell are added, as a second vibration that a point charge displaces, to the relaxation energies, Huang–Rhys factors, light, barriers and cross-sections. Cross-sections follow Alkauskas, Yan and Van de Walle (Phys. Rev. B 90, 075202), on each method's anharmonic curves. All take HSE06's electron–phonon coupling with the bands within 26 meV of the edge, uncorrected for the cell's charge, and a point charge's Sommerfeld factor at HSE06's harmonic mean mass. That analysis is by our own code. There is no spin–orbit coupling, dispersion term, vibrational entropy or narrowing of the gap by vibrations.", "lab_check": {"result": "This kind missed most of the marks that were set before it was compared with measurements. Only its levels passed. The figures are HSE06's, mostly for Si, Ge and GaN, and no gate oxide or silicon nitride was checked.", "levels": "Passed in HSE06 and DD-r²SCAN, and missed in the other two. 55 of 57 were found, and missed by 0.13 eV on average (10% of the gap), and by up to 0.67. DD-r²SCAN's missed by 0.13, HISS's by 0.18 and r²SCAN's by 0.28. Differences within a host missed by 0.14 eV, which is 90% of their mean size, though those over 0.2 eV had the right sign in 93% of pairs. The only three in oxides (Ga₂O₃ and ZnO) were all about 0.4 eV too shallow (34 to 71% of their depth). HSE06's gaps of GaN and AlN are 8% too narrow, and the other hybrids' 5 to 16% too wide. Oxides' gaps may be further off.", "relaxation_energies": "Missed. 20 were too large by 0.17 eV on average (53% of the measured mean), as an offset and not a factor, and the other hybrids' were larger still. In GaN about 0.07 eV of that comes from how the measured ones are defined. Changes within a host were good to 28%, and those over 0.1 eV had the right sign in 96% of pairs. Ten phonon energies were 37% too low, largely as they leave out the ions beyond the cell.", "light": "Missed. All 16 energies were too low, by 0.45 eV on average (17%; DD-r²SCAN's missed by 12% and HISS's by 11%) and by up to 1.3 in ZnO, though changes over 0.2 eV within a host all had the right sign. Ten widths in GaN were within 11% on average, but their order was unreliable.", "cross_sections": "Missed badly. 30 of 44 got a value. The 16 that release under three times their relaxation energy were off by a median factor of 10, and by up to 10⁵. The other 14 were off by a median factor of about 6,000, and by up to 10¹⁰ or more, nearly all too low, as were all 7 at attractive centres.", "barriers": "Missed. The cross-sections' own had a value for only 11, which missed by 0.02 eV on average, or as much as their size. Of the 16 classical barriers on the curves, 8 were under 0.1 eV, and the rest were 0.12 to 2.3 eV. So a high barrier or a small cross-section here doesn't show that the real capture is slow."}, "known_error": "A random sample, of 69 levels of 25 defects, was repeated in HSE06 in a cell about twice as large, at one k-point. In gaps over 2 eV the levels moved by 0.3% of the gap on average, the relaxation energies by 1.5% of their mean and the barriers by 5% of theirs. In narrower gaps those were 1.3%, 7% and 27%, the last mostly in a few cases. Cross-sections typically moved under twofold, but at worst by over 10⁵ (in Ge). By the later, fuller set of those repeats, about one in nine distances between the minima, and one in seven Huang–Rhys factors, moved by 10% or more. Searching 26 crossings in all coordinates changed their barriers by about 20% of their mean, and lowered 5 by over 0.1 eV. In a small cell, VASP's HSE06 repeated 172 sums of the two relaxation energies to 0.3% of their mean in the wider gaps, and to 0.5% in the narrower. In one more it ended in another electronic state, and was 55% higher. A barrier that rests on an extended curve is rough. Searching 61 defects again, with three times the random moves, found a lower state at 7 of their 183 stable charges (4%).", "definitions": "Q is the mass-weighted distance along the straight line from the higher charge's minimum (x = 0) to the lower's (x = 1). A charge's relaxation energy is its energy at the other's structure above its own minimum. Its phonon energy is from the cell's curvature along Q about that minimum, and its Huang–Rhys factor counts the phonons in its relaxation. A barrier on the curves is the least classical energy at which the two states meet, with the carrier at its band's edge. Tunnelling or a crossing off the line can make a real activation energy far lower, and a repulsive centre's field adds to it. Marcus's is (released − λ)²/4λ, for the mean relaxation energy λ, where the two are within twofold. A capture is inverted if it releases more than the final charge's relaxation energy. Light's energies are vertical ones, between the level and that band's edge. They're given where they lie in the gap and both charges keep the carrier on the defect, and don't show that it glows. A width is at half height, for a Gaussian. It takes one vibration along the line for all those in the cell, and so is narrower than they would give wherever soft and stiff ones both take part. A cross-section is for direct capture by many phonons alone, into one final structure, and is the coefficient over √(3kT/m), with the density-of-states mass. It leaves out capture through excited or hydrogen-like states, other vibrations, Auger capture and light, so a real one can be far larger. The carrier is taken to be in its band, though many oxides trap holes by themselves. A host's atom between the sites, with an empty site beside it, has sometimes just swung aside by about 1 Å, with its bonds whole. A small v is a vacancy.", "notes_with_values_in_HSE06_unless_they_name_another_method": ["Some of these results are doubtful; see the notes after them."], "band_gap_eV": {"HSE06": 5.59, "DD-r²SCAN": 6.65, "HISS": 6.62, "r²SCAN": 4.91}, "level_above_valence_band_eV": {"HSE06": 3.83, "DD-r²SCAN": 4.39, "HISS": 4.31, "r²SCAN": 3.34}, "distance_between_the_minima_u½Å": {"HSE06": 1.7, "DD-r²SCAN": 1.69, "HISS": 1.69, "r²SCAN": 1.67}, "longest_move_of_an_atom_Å": {"HSE06": 0.36, "DD-r²SCAN": 0.35, "HISS": 0.34, "r²SCAN": 0.36}, "part_of_each_relaxation_energy_from_ions_beyond_the_cell_eV": 0.2, "states": [{"charge": -1, "net_spin_μB": 1, "structure_in_HSE06": "One N lies between the sites, with 4 Al at 1.76 to 1.94 Å and 1 N at 2.00 Å. One H lies between the sites, with 1 N at 1.01 Å. Those two atoms are 2.81 Å apart. Of the host's other atoms, these have drawn apart: Al–N from 1.89 to 3.16 Å.", "relaxation_energy_eV": {"HSE06": 1.4, "DD-r²SCAN": 1.49, "HISS": 1.54, "r²SCAN": 1.32}, "phonon_energy_meV": {"HSE06": 61, "DD-r²SCAN": 64, "HISS": 65, "r²SCAN": 61}, "Huang_Rhys_factor": {"HSE06": 21.0, "DD-r²SCAN": 22.0, "HISS": 22.0, "r²SCAN": 20.0}}, {"charge": -2, "net_spin_μB": 0, "structure_in_HSE06": "One N lies between the sites, with 4 Al at 1.72 to 1.87 Å and 1 N at 2.20 Å. One H lies between the sites, with 1 N at 1.01 Å. One N lies between the sites, with 1 H at 1.01 Å, 3 Al at 1.78 to 1.91 Å and 1 N at 2.20 Å. A 4-fold site of N is empty, 1.11 Å from the N, 2.22 Å from the H and 1.22 Å from the N.", "relaxation_energy_eV": {"HSE06": 1.57, "DD-r²SCAN": 1.65, "HISS": 1.69, "r²SCAN": 1.5}, "phonon_energy_meV": {"HSE06": 64, "DD-r²SCAN": 66, "HISS": 66, "r²SCAN": 63}, "Huang_Rhys_factor": {"HSE06": 23.0, "DD-r²SCAN": 24.0, "HISS": 24.0, "r²SCAN": 22.0}}], "electron_capture": {"reaction": "H_i–N_i(-1) + e⁻ → H_i–N_i(-2)", "centre": "repulsive", "energy_released_eV": {"HSE06": 1.76, "DD-r²SCAN": 2.26, "HISS": 2.31, "r²SCAN": 1.57}, "barrier_on_the_curves_eV": {"HSE06": 0.01, "DD-r²SCAN": 0.06, "HISS": 0.06, "r²SCAN": 0.0}, "Marcus's_barrier_eV": {"HSE06": 0.01, "DD-r²SCAN": 0.08, "HISS": 0.08, "r²SCAN": 0.0}, "emitted_light_eV": {"HSE06": 0.19, "DD-r²SCAN": 0.61, "HISS": 0.62, "r²SCAN": 0.07}, "absorbed_light_that_frees_the_carrier_eV": {"HSE06": 3.16, "DD-r²SCAN": 3.74, "HISS": 3.85, "r²SCAN": 2.89}, "direct_multiphonon_cross_section_at_300_K_cm²": {"HSE06": 1e-18, "DD-r²SCAN": 3.5e-19, "HISS": 3.5e-19, "r²SCAN": 1.1e-18}, "its_range_among_the_hybrids_in_decades": 0.5, "in_HSE06": {"coupling_eV_per_u½Å": 0.0077, "coupling_taken_at": "H_i–N_i(-2)", "Sommerfeld_factor_at_300_K": 0.0077, "coefficient_at_300_K_cm³_per_s": 2.2e-11, "cross_section_cm²": {"150 K": 2.5e-19, "450 K": 1.8e-18}, "its_activation_energy_near_300_K_eV": 0.04}}, "hole_capture": {"reaction": "H_i–N_i(-2) + h⁺ → H_i–N_i(-1)", "centre": "attractive", "energy_released_eV": {"HSE06": 3.83, "DD-r²SCAN": 4.39, "HISS": 4.31, "r²SCAN": 3.34}, "barrier_rests_on_an_extended_curve_in": "HSE06, HISS and r²SCAN", "barrier_on_the_curves_eV": {"DD-r²SCAN": "not found, as too few points count"}, "Marcus's_barrier_eV": {"HSE06": 0.93, "DD-r²SCAN": 1.27, "HISS": 1.13, "r²SCAN": 0.66}, "emitted_light_eV": {"HSE06": 2.43, "DD-r²SCAN": 2.91, "HISS": 2.77, "r²SCAN": 2.02}, "its_width_at_0_K_eV": {"HSE06": 0.68, "DD-r²SCAN": 0.71, "HISS": 0.73, "r²SCAN": 0.64}, "absorbed_light_that_frees_the_carrier_eV": {"HSE06": 5.4, "DD-r²SCAN": 6.04, "HISS": 5.99, "r²SCAN": 4.84}, "doubts_on_the_cross_section": "An attractive centre often captures much faster through its hydrogen-like states.", "direct_multiphonon_cross_section_at_300_K_cm²": {"HSE06": 2.2e-23, "HISS": "under 1e-24", "r²SCAN": 1.2e-21}, "in_HSE06": {"coupling_eV_per_u½Å": 0.024, "coupling_taken_at": "H_i–N_i(-1)", "Sommerfeld_factor_at_300_K": 32.0, "coefficient_at_300_K_cm³_per_s": 2e-16, "cross_section_cm²": {"150 K": 1.3e-23, "450 K": 1e-22}, "its_activation_energy_near_300_K_eV": 0.07}}, "agreement_between_methods": {"the_level_lies": {"in the gap's upper half": "HSE06, DD-r²SCAN, HISS and r²SCAN"}, "the_lower_barrier_on_the_curves_is": {"the electron's": "HSE06, HISS and r²SCAN"}, "the_electron's_capture_is": {"inverted": "HSE06, DD-r²SCAN, HISS and r²SCAN"}, "the_hole's_capture_is": {"inverted": "HSE06, DD-r²SCAN, HISS and r²SCAN"}, "range_of_λ_among_the_hybrids_as_percent_of_its_mean": 8}, "atoms_in_HSE06": {"orbital_that_takes_the_carrier": "By Löwdin's projections at x = 0.5 and one k-point, which can make like atoms differ, it has 54% on N1 (mostly p), 16% on N2 (mostly p) and 13% on N5 (mostly p), and 1% on the half of the atoms that is furthest from the defect.", "bonds_and_near_distances_that_change_most_Å_from_-1_to_-2": ["N1–N2 2.00 → 2.20", "Al2–N1 1.932 → 1.844", "N1–Al4 1.943 → 1.873", "N1–Al3 1.936 → 1.870", "Al3–N6 1.950 → 2.007", "Al2–N8 1.992 → 2.048", "Al4–N7 1.949 → 2.003"], "columns": "atom | place at x = 0, in Å from the defect's middle | move to x = 1, in Å | moments at x = 0 and 1, in μB | Bader charges likewise", "nearest_atoms": ["N1 | 0.91 -0.52 0.93 | -0.01 0.01 0.02 | 0.51 0.00 | -1.93 -2.43", "H1 | -0.91 0.52 -0.93 | -0.11 0.07 -0.34 | 0.03 0.00 | 0.26 0.12", "N2 | -0.05 0.04 -0.73 | -0.19 0.10 -0.09 | 0.18 0.00 | -1.81 -1.86", "Al1 | 2.41 -1.39 0.65 | -0.04 0.02 0.08 | 0.02 0.00 | 2.48 2.47", "Al2 | 0.64 -0.37 2.84 | 0.06 -0.03 -0.06 | 0.03 0.00 | 2.50 2.50", "Al3 | -0.85 -1.21 0.53 | 0.05 0.09 -0.04 | 0.02 0.00 | 2.50 2.50", "Al4 | 0.62 1.36 0.53 | -0.05 -0.08 -0.04 | 0.02 0.00 | 2.50 2.50", "N3 | -2.54 -0.36 -0.09 | -0.05 0.00 0.01 | 0.00 0.00 | -2.46 -2.45", "N4 | -0.96 2.40 -0.08 | -0.03 0.04 0.01 | 0.00 0.00 | -2.46 -2.45", "Al5 | -2.48 -0.39 -2.01 | -0.01 -0.01 0.02 | 0.01 0.00 | 2.48 2.48", "Al6 | -0.90 2.35 -2.00 | 0.01 0.01 0.02 | 0.01 0.00 | 2.48 2.48", "Al7 | 0.56 -0.32 -2.37 | -0.02 0.01 0.01 | 0.01 0.00 | 2.49 2.48", "Al8 | -2.50 1.45 0.50 | 0.00 0.00 -0.02 | 0.00 0.00 | 2.48 2.48", "N5 | 2.36 -1.36 2.57 | 0.09 -0.05 0.09 | 0.10 0.00 | -2.40 -2.48", "N6 | -1.02 -1.29 2.47 | 0.00 0.00 0.00 | 0.00 0.00 | -2.47 -2.47", "N7 | 0.60 1.53 2.47 | 0.00 0.00 0.01 | 0.00 0.00 | -2.47 -2.47", "N8 | 0.64 -0.36 4.83 | 0.01 -0.01 0.00 | 0.00 0.00 | -2.48 -2.48"]}, "curves_in_HSE06": {"columns": "x | Q in u½Å | the cell's energy in eV above its own minimum, of H_i–N_i(-1) | of H_i–N_i(-2). Brackets mark a point that the curve leaves out, as one charge's electrons are changing their state there or before it, and a dash one that wasn't obtained.", "points": ["-1.39 | -2.37 | 2.548 | –", "-1.02 | -1.73 | 1.394 | (4.786)", "-0.67 | -1.14 | 0.604 | 3.615", "-0.33 | -0.56 | 0.146 | 2.387", "0.00 | 0.00 | 0.000 | 1.371", "0.25 | 0.43 | 0.080 | 0.777", "0.50 | 0.85 | 0.314 | 0.347", "0.75 | 1.28 | 0.693 | 0.087", "1.00 | 1.70 | 1.204 | 0.000", "1.32 | 2.24 | 2.019 | 0.141", "1.65 | 2.81 | (3.027) | 0.599", "2.00 | 3.40 | – | 1.396", "2.37 | 4.03 | – | 2.591"]}, "host_crystal": {"primitive_cell_Å": ["3.1071 0.0000 0.0000", "-1.5536 2.6908 0.0000", "0.0000 0.0000 4.9789"], "supercell_matrix": [[-4, 0, 0], [1, -2, 2], [2, 5, 0]], "nearest_image_Å": 12.4, "means_over_directions_in_r²SCAN": {"optical_permittivity": 4.24, "static_permittivity": 8.23, "mean_longitudinal_optical_phonon_meV": 113}, "masses_of_one_band_and_valley_in_HSE06": {"electron": {"density_of_states": 0.3, "harmonic_mean": 0.3}, "hole": {"density_of_states": 1.6, "harmonic_mean": 0.64}}}, "notes_on_the_results": {"notes_with_values_in_HSE06_unless_they_name_another_method": ["H_i–N_i(-1) is never the lowest charge (a negative U), by at least 1.05 eV: 0 and -2 are equal at 4.40 eV from the valence band's edge.", "This H_i–N_i(-2) lies 0.48 eV above the lowest that was found at that charge, and so is metastable. The level between the two charges' lowest states is at 3.36 eV from the valence band's edge."]}, "run_times": ["HSE06 relaxation and search for lower electronic states in our DFT code, 4 runs (162 atoms): 18 to 26 s each on one H100.", "HSE06 in our DFT code: both charges' relaxations, the points of both curves, and the searches for lower electronic states (162 atoms): 110 s on one H100.", "HSE06 relaxation of the perfect supercell, and band edges in the primitive cell, in our DFT code (160 atoms): 16 s on one H200.", "HSE06 electron–phonon couplings with the band edges in our DFT code (162 atoms): 115 s on one H100.", "DD-r²SCAN in our DFT code: both charges' relaxations, the points of both curves, and the searches for lower electronic states (162 atoms): 143 s on one H100.", "DD-r²SCAN relaxation of the perfect supercell, and band edges in the primitive cell, in our DFT code (160 atoms): 17 s on one H200.", "HISS in our DFT code: both charges' relaxations, the points of both curves, and the searches for lower electronic states (162 atoms): 188 s on one H100.", "HISS relaxation of the perfect supercell, and band edges in the primitive cell, in our DFT code (160 atoms): 34 s on one H200.", "r²SCAN in our DFT code: both charges' relaxations, the points of both curves, and the searches for lower electronic states (162 atoms): 490 s on 32 vCPUs (AMD EPYC 9755).", "r²SCAN relaxation of the perfect supercell, and band edges in the primitive cell, in our DFT code (160 atoms): 12 s on one H200."]}